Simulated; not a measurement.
{"formula": "Ca2NF", "space_group": "Fd-3m", "property": "point defect", "of": {"defect": "F vacancy"}, "method": {"name": "r²SCAN supercell at one k-point, searched from several starting structures in PBEsol, corrected for its size, and set against HSE06's band edges", "program": "VASP 6.6.1, with our DFT code for the band edges and the permittivity, and pydefect 0.10.1 for the correction", "known_error": "Seven anion vacancies' levels were 0.6 eV from measured ones on average; formation energies were 0.5 eV off for Schottky and Frenkel pairs, nearly all in halides, and a like calculation of neutral oxygen vacancies was 0.8 eV off."}, "notes": ["Charges from +1 to −3 were calculated, in a supercell of 64 atoms whose images lie 9.9 Å apart. There, at one mean-value k-point, away from Γ, VASP relaxed ten defect structures with PBEsol, and then, with r²SCAN, the best at each charge that the defect held. A relaxation stops, often at its first step in the second functional, once it is predicted to gain under 4 meV more in the first or 8 meV in the second, and that gain is counted. One that runs out of steps may have up to 50 meV left. The size correction (after Kumagai and Oba) uses a static permittivity of 17.0.", "The remaining notes are on the crystal's structure and ground state.", "The gap in r²SCAN is typically 20 to 30% too narrow, by our tests."], "caution": "Some of these results are doubtful; see the notes after them.", "structure": {"origin_choice": 2, "cell": {"a": 9.93}, "sites": [["Ca", "32e", 0.2396, 0.2396, 0.2396], ["N", "16c", 0, 0, 0], ["F", "16d", 0.5, 0.5, 0.5]], "relaxed_in": "r²SCAN", "starting_structure": "a calculated one from the Open Quantum Materials Database"}, "values": {"stable_charges": null, "transition_levels": null, "formation_energy_with_fermi_level_at_valence_band_top_eV": null, "formation_energy_with_fermi_level_in_mid_gap_eV": null}, "ground_state": {"method": "r²SCAN", "program": "our DFT code", "energy_above_hull_meV_per_atom": 0, "magnetic_order": "none"}, "notes_on_the_results": {"notes": ["The band edges are HSE06's, by our DFT code, 3.0 eV apart. Aligned by the mean electrostatic potential, HSE06's valence-band top lies 0.48 eV below r²SCAN's, and its conduction-band bottom 0.24 eV above r²SCAN's, whose gap is 2.27 eV with the supercell's settings. Unless it is said below, a deep level stays put while those edges move, so its depth changes by that edge's shift.", "The defect's levels aren't settled, since at a charge of −3 the whole cell rearranged. Started from the same rearrangement, the perfect supercell gains nothing that matters in PBEsol, so the rearrangement is the defect's own, and reaches too far for this cell.", "The study goes on without counting those runs of the defect, so none of the numbers below is settled. That leaves no calculated state at a charge of −3, though one there may be stable. It may lie far lower, so any formation energy below may be far too high, and any charge beyond those that were calculated is a guess. As the Fermi level rises through the gap, the defect's charge goes from +1 to 0, then −1, then −2. (+1/0) lies 0.98 eV above the valence-band top and 2.02 eV below the conduction-band bottom. (0/−1) lies 2.16 eV above the valence-band top and 0.84 eV below the conduction-band bottom. (−1/−2) lies 2.71 eV above the valence-band top and 0.28 eV below the conduction-band bottom. A missing state could only deepen the donor level.", "At a charge of +1, its 6 nearest Ca (at first 2.59 Å away) move about 0.1 Å outwards. At a charge of 0, with one unpaired electron, its 6 nearest Ca (at first 2.59 Å away) move about 0.05 Å outwards. At a charge of −1, its 6 nearest Ca (at first 2.59 Å away) move by under 0.05 Å on average. At a charge of −2, with one unpaired electron and 66% of the atoms' spin on eight Ca, its 6 nearest Ca (at first 2.59 Å away) move by under 0.05 Å on average.", "Formation energy, not settled: 0.24 eV with the Fermi level in mid-gap (−0.74 eV at the valence-band top and −0.88 eV at the conduction-band bottom), under the conditions of growth that favour the defect most, with a chemical potential, counted from the element at 0 K, of −6.36 eV for F, in equilibrium with solid Ca₂N from the Materials Project. Under the conditions that favour it least, it costs 0.54 eV more. Where the energy is below zero, the defect would form until it had moved the Fermi level.", "At a charge of +1 the defect can capture an electron from the conduction-band bottom, which frees 2.02 eV. Its luminescence isn't settled, since its levels aren't, so these numbers are only for information. The atoms then move, by 1.6 amu^½ Å in mass-weighted distance, and give 0.61 eV to phonons, so the emission peaks at 1.41 eV. Of that relaxation, 0.36 eV is the correction for the cell's size, mostly for the ions' polarisation beyond it. The motion and its forces are only those within the cell. By the forces that set off that motion, the phonons' mean energy is 47 meV, and so the Huang–Rhys factor is 13. That makes the band 0.40 eV wide at half its height in the cold, and 0.47 eV at 300 K. The two states' parabolas cross 0.81 eV up, which is the classical barrier to capture without light. Any error in HSE06's gap passes into these energies.", "At a charge of −3 at least one starting structure didn't settle, or rearranged the whole cell, and is left out. That near the conduction-band bottom, and at so high a charge, (−1/−2) may not lie in the gap at all, given the error of the correction for the cell's size. At a charge of −2 the defect has more electrons than its kind usually holds. The extra electrons may be trapped on the host's atoms beside it, and no run shows whether they would be lower if trapped far away.", "These further numbers aren't settled. A state at a charge of −3 isn't counted, since the whole cell rearranged. If it is counted, then by r²SCAN's own states, at +1, 0, −1, −2 and −3, (−2/−3) lies 0.22 eV below the conduction-band bottom.", "Another form of this crystal is 4 meV per atom lower, so this one may be unstable to a distortion that this supercell can't hold."]}, "run_times": {"this_property": ["Our DFT code, r²SCAN single point (16 atoms, 4×4×4 k-mesh): 9 s on 4 vCPUs (AMD EPYC).", "Our DFT code, HSE06 single point (16 atoms, 4×4×4 k-mesh): 20 s on 16 vCPUs (AMD EPYC).", "Our DFT code, r²SCAN single point with band energies (16 atoms, 4×4×4 k-mesh, bands at 4 k-points): 9 s on 4 vCPUs (AMD EPYC).", "Our DFT code, r²SCAN DFPT Γ-point phonons, permittivity and Born charges with their ground state (16 atoms, 4×4×4 k-mesh, further k-points of its own for the field's response): 19 s on 16 vCPUs (AMD EPYC).", "pydefect, finite-size charge corrections, 12 runs: 2 to 4 s each on 4 vCPUs, summing to 33 s.", "Its runs, timed or not, include those on the perfect crystal, and any on an element, but not those behind its hull of competing phases."]}}